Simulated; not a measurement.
{"formula": "AgTi6S12", "space_group": "C2/m", "property": "plasma frequency and Fermi velocity", "method": {"name": "r²SCAN", "program": "The DFT code and BoltzTraP2 26.3.1", "known_error": "In our tests on 28 metals, its plasma frequencies missed the measured ones by 13% in the median and were mostly too high, most of all in the magnets Fe and FeSn, at 1.7 and 2.6 times the measured."}, "notes": ["BoltzTraP2 interpolated the bands from 446 irreducible k-points. The sums over the Fermi surface are at 300 K, without spin–orbit coupling. The plasma frequency is Drude's, unscreened. All electrons are taken to have one mean free path λ, which isn't calculated. Correlations that make electrons heavier are left out."], "structure": {"cell": {"a": 13.887, "b": 10.288, "c": 5.945, "beta": 115}, "sites": [["Ag", "2a", 0, 0, 0], ["Ti", "4i", 0.2568, 0, 0.2535], ["Ti", "8j", 0.2485, 0.3335, 0.2533], ["S", "4i", 0.1392, 0, 0.4749], ["S", "4i", 0.3637, 0, 0.0255], ["S", "8j", 0.1363, 0.3321, 0.4716], ["S", "8j", 0.1395, 0.1676, 0.9717]], "relaxed_in": "r²SCAN", "starting_structure": "a calculated one from the Materials Project"}, "values": {"plasma_frequency_eV": 1.78, "rms_fermi_velocity_1e5_m_per_s": 2.56, "resistivity_times_mean_free_path_1e-16_ohm_m2": 42.3, "lowest_plasma_frequency_eV": 1.04, "highest_plasma_frequency_eV": 2.09, "resistivity_times_mean_free_path_along_best_axis_1e-16_ohm_m2": 32.4, "resistivity_times_mean_free_path_along_worst_axis_1e-16_ohm_m2": 95.7}, "ground_state": {"method": "r²SCAN", "program": "dft", "energy_above_hull_meV_per_atom": 0, "magnetic_order": "none"}, "notes_on_the_results": {"notes": ["The plasma frequency is 2.09 eV along b, 2.02 at 2° from c and 1.04 at 2° from the normal to the bc plane, with a root mean square of 1.78. On their own k-mesh, these sums have 0.38 states per eV and atom at the Fermi level.", "The resistivity times λ is 32.4 × 10⁻¹⁶ Ω m² along b, 33.9 at 2° from c and 95.7 at 2° from the normal to the bc plane, with a harmonic mean of 42.3."]}, "run_times": {"this_property": ["r²SCAN single point with band energies, 5 runs (19 atoms, 147 k-points): from 17 s (bands at 72 k-points) to 47 s (bands at 320 k-points) on 16 vCPUs (AMD EPYC), summing to 2.9 min.", "BoltzTraP2, band interpolation and Boltzmann transport, 3 runs (19 atoms): from 3 s (6 bands, 72 irreducible k-points) to 4 s (7 bands, 446 irreducible k-points) on 4 vCPUs (AMD EPYC), summing to 10 s.", "Together these used 47 vCPU-minutes."]}}